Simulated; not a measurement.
{"formula": "Sr2CaLaO4", "space_group": "P2/m", "property": "relaxed structure and formation energy", "method": {"name": "r²SCAN", "program": "dft", "known_error": "On oxides and halides in our tests, it missed measured formation enthalpies by 0.07 eV per atom and volumes by 1% on average. Its competing phases and elements may have used any of our builds. Put on one zero, their energies agreed within 0.13 meV per atom in nine of ten, but about one magnetic run in fifty ended in another state."}, "notes": ["A learned potential took the relaxation's first steps, and DFT finished it. No distortion of lower symmetry was looked for, except any that an order of spins or orbitals brings, so the crystal may be unstable against one.", "The hull is built from a list of measured and predicted phases of these elements, in the same method. Most of those were relaxed by a learned potential and then loosely by DFT, which in a few left the potential's cell as it was.", "The states at the Fermi level are averaged over about 0.1 eV.", "A label such as Sr1 counts that element's sites, in the structure's order.", "Our list of phases has no other structure of this formula, so none was compared."], "structure": {"cell": {"a": 6.203, "b": 3.579, "c": 6.218, "beta": 109.13}, "sites": [["Sr", "1a", 0, 0, 0], ["Sr", "1e", 0.5, 0.5, 0], ["Ca", "1f", 0, 0.5, 0.5], ["La", "1g", 0.5, 0, 0.5], ["O", "2m", 0.242, 0, 0.7337], ["O", "2n", 0.2464, 0.5, 0.2606]], "relaxed_in": "r²SCAN", "before_relaxation": {"source": "a calculated one from the Alexandria database", "space_group": "P2/m", "cell": {"a": 6.235, "b": 3.614, "c": 6.258, "beta": 109.15}, "sites": [["Sr", "1a", 0, 0, 0], ["Sr", "1e", 0.5, 0.5, 0], ["Ca", "1f", 0, 0.5, 0.5], ["La", "1g", 0.5, 0, 0.5], ["O", "2m", 0.2433, 0, 0.7331], ["O", "2n", 0.2492, 0.5, 0.263]]}}, "values": {"formation_energy_eV_per_atom": -2.986, "energy_above_hull_meV_per_atom": 85, "cohesive_energy_eV_per_atom": 5.61, "band_gap_eV": 0.0, "states_at_fermi_level_per_eV_per_atom": 0.21, "unenhanced_sommerfeld_coefficient_mJ_per_K2_per_mol_of_atoms": 0.5, "density_g_per_cm3": 5.32, "volume_Å3_per_atom": 16.3, "magnetic_order": "none", "dimensions_of_bonding": 3, "is_polar": false, "nearest_neighbours_Å": {"Ca–O": 2.46, "La–O": 2.49, "Sr–O": 2.56}, "neighbours": {"Sr1": "6 O (4 at 2.56 and 2 at 2.57 Å) [SrO₆ octahedron, angles 87 to 93°]", "Sr2": "6 O at 2.60 Å [SrO₆ octahedron, angles 87 to 93°]", "Ca": "6 O (2 at 2.46 and 4 at 2.48 Å) [CaO₆ octahedron]", "La": "6 O (2 at 2.49 and 4 at 2.52 Å) [LaO₆ octahedron]", "O1": "2 Ca at 2.48 Å, 1 La at 2.49 Å and 3 Sr (1 at 2.57 and 2 at 2.60 Å)", "O2": "1 Ca at 2.46 Å, 2 La at 2.52 Å and 3 Sr (2 at 2.56 and 1 at 2.60 Å)"}, "shortest_distances_of_other_pairs_Å": {"Sr–Sr": 3.58, "Ca–Ca": 3.58, "La–La": 3.58, "Ca–La": 3.58, "Sr–Ca": 3.59, "Sr–La": 3.59}, "lowest_mixture_of_other_formulas": [{"formula": "SrO", "space_group": "Fm-3m", "share_of_atoms": 0.375, "formation_energy_eV_per_atom": -2.976, "structure_is_from": "the Materials Project"}, {"formula": "La2O3", "space_group": "P-3m1", "share_of_atoms": 0.312, "formation_energy_eV_per_atom": -3.683, "structure_is_from": "the Materials Project"}, {"formula": "CaO", "space_group": "Fm-3m", "share_of_atoms": 0.25, "formation_energy_eV_per_atom": -3.219, "structure_is_from": "the Materials Project"}, {"formula": "Sr", "share_of_atoms": 0.062}], "energy_above_that_mixture_meV_per_atom": 85}, "notes_on_the_results": {"notes": ["Through its 6 O, Sr1 shares edges with 6 Sr, 4 Ca and 2 La, and corners with 6 La. Through its 6 O, Sr2 shares edges with 6 Sr, 2 Ca and 4 La, and corners with 6 Ca. Through its 6 O, Ca shares edges with 6 Sr, 2 Ca and 4 La, and corners with 6 Sr. Through its 6 O, La shares edges with 6 Sr, 4 Ca and 2 La, and corners with 6 Sr.", "The formation energy is relative to fcc Sr (ferromagnetic in r²SCAN, unlike the real metal; the moments lower that metal by about 8 meV per Sr atom), fcc Ca, double hcp La and O₂ molecules.", "No lower state came from starting with parallel spins."]}, "run_times": {"relaxation_and_ground_state": ["The learned potential PET-MAD, first guess at the structure, which DFT may not use (8 atoms): 13 s on 4 vCPUs (AMD EPYC).", "r²SCAN single point, 4 runs (8 atoms): from 13 s (128 k-points, light settings) to 26 s (80 k-points, spin-polarised) on 4 vCPUs (Intel Xeon), summing to 74 s.", "r²SCAN single point (8 atoms, 686 k-points): 12 s on 16 vCPUs (Intel Xeon).", "r²SCAN relaxation (8 atoms, 288 k-points, 5 steps): 12 s on 16 vCPUs (Intel Xeon).", "r²SCAN single point with band energies (8 atoms, 336 k-points, bands at 446 k-points): 24 s on 16 vCPUs (Intel Xeon).", "Together these used 19 vCPU-minutes."]}}